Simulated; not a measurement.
{"formula": "W5B21", "space_group": "P6_3/m", "property": "the elastic constants, and the bulk, shear and Young's moduli, in a hybrid", "method": {"name": "small strains in a hybrid, starting from the crystal as relaxed in r²SCAN0", "program": "dft", "run_in": "r²SCAN0", "as_run": ["The DFT code strained the relaxed crystal in r²SCAN0. Its stresses are corrected for a coarse k-mesh by runs of r²SCAN. r²SCAN has next to no gap there, so that correction is rough. With unscreened exchange a metal's shear constants may be further off. In our tests of HSE06 on six metals, a third fewer k-points along each axis of the coarse mesh moved the bulk modulus by up to 1% and the shear modulus by up to 17%."], "by_quantity": ["elastic constant C₁₁, elastic constant C₁₂, elastic constant C₁₃, elastic constant C₃₃, elastic constant C₄₄, elastic constant C₆₆: r²SCAN0; perhaps far from converged in the k-mesh; in the model cell's axes, which needn't be the real crystal's", "isotropic Poisson's ratio, isotropic shear modulus, isotropic Young's modulus: r²SCAN0; perhaps far from converged in the k-mesh"], "in_general": "The crystal is strained slightly along each independent direction, in the hybrid that relaxed it and its own magnetic order. Each cell's atoms are relaxed on a coarse k-mesh, and r²SCAN's change of stress on a fine one corrects for that, except in a magnetic or correlated insulator, or where a strain nearly closes r²SCAN's gap. The moduli are Hill's means at 0 K. The DFT code relaxes the crystal and each strained cell's atoms, and gives the stresses. Our own scripts combine them and fit the constants.", "caveats": ["A hybrid's shear constants of a metal may be far from converged on this k-mesh, and any instability may be the mesh's. In one test in PBE0, C₁₁ − C₁₂ ran from −29 to +86 GPa over five meshes.", "Those differ slightly, which adds to the error of any difference between the runs, and can by itself fail a check.", "The compound usually called WB₄ is really about WB₄.₂, with triangles of B in place of a third of the W on one site, at random. This is an ordered model of it. Stoichiometric WB₄, made under high pressure, is calculated apart."]}, "values": {"bulk_modulus_in_GPa": 310, "shear_modulus_in_GPa": 274, "Young's_modulus_in_GPa": 634}, "structure": {"cell": {"a": 8.931, "c": 6.311}, "sites": [["W", "2a", 0, 0, 0.25], ["W", "2c", "1/3", "2/3", 0.25], ["W", "6h", -0.0017, 0.3352, 0.25], ["B", "6h", 0.5476, 0.3362, 0.25], ["B", "12i", 0.1106, 0.2224, 0.0018], ["B", "12i", 0.1108, 0.5539, -0.0047], ["B", "12i", 0.2197, 0.4439, -0.0035]], "relaxed_in": "r²SCAN0", "starting_structure": "a guess, made by ordering the partly filled sites of the structure that Lech et al. measured in 2015"}, "notes_on_the_results": {"notes": ["The DFT code strained the relaxed crystal in r²SCAN0. Its stresses are corrected for a coarse k-mesh by runs of r²SCAN. r²SCAN has next to no gap there, so that correction is rough. With unscreened exchange a metal's shear constants may be further off. In our tests of HSE06 on six metals, a third fewer k-points along each axis of the coarse mesh moved the bulk modulus by up to 1% and the shear modulus by up to 17%.", "Elastic constants in GPa (atoms relaxed under strains of about 2%, x along a and y in the plane of a and b): C₁₁ = 685, C₁₂ = 110, C₁₃ = 149, C₃₃ = 606, C₄₄ = 281.", "A polycrystal, by Hill's mean: bulk modulus 310 GPa, shear modulus 274 GPa, Young's modulus 634 GPa, Poisson's ratio 0.16.", "Held at r²SCAN0's lattice and not its own, and with its atoms relaxed, r²SCAN gives a bulk modulus of 310 GPa and a shear modulus of 264 GPa."]}, "run_times": {"this_calculation": ["r²SCAN relaxation in a fixed cell for the elastic constants, 5 runs (52 atoms, 324 k-points): from 45 s (3 steps) to 8.2 min (6 steps) on 16 vCPUs, summing to 17 min.", "r²SCAN0 relaxation in a fixed cell for the elastic constants, 4 runs (52 atoms, 12 k-points, 6 steps): 4.0 to 15 min each on 16 vCPUs, summing to 33 min.", "r²SCAN single point for the elastic constants, 4 runs (52 atoms, 12 k-points): 12 to 19 s each on 4 vCPUs (Intel Xeon), summing to 62 s.", "r²SCAN single point for the elastic constants, 4 runs (52 atoms, 324 k-points): 15 to 56 s each on 16 vCPUs (AMD EPYC), summing to 2.3 min.", "Together these used 14 vCPU-hours."]}}